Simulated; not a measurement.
{"formula": "AuBi", "space_group": "Cmcm", "property": "plasma frequency and Fermi velocity", "method": {"name": "r²SCAN", "program": "The DFT code and BoltzTraP2 26.3.1", "known_error": "In our tests on 28 metals, its plasma frequencies missed the measured ones by 13% in the median and were mostly too high, most of all in the magnets Fe and FeSn, at 1.7 and 2.6 times the measured."}, "notes": ["BoltzTraP2 interpolated the bands from 864 irreducible k-points. The sums over the Fermi surface are at 300 K, without spin–orbit coupling. The plasma frequency is Drude's, unscreened. All electrons are taken to have one mean free path λ, which isn't calculated. Correlations that make electrons heavier are left out."], "structure": {"cell": {"a": 4.195, "b": 10.963, "c": 4.23}, "sites": [["Au", "4c", 0, 0.0915, 0.25], ["Bi", "4c", 0, 0.3577, 0.25]], "relaxed_in": "r²SCAN", "starting_structure": "a calculated one from the Alexandria database"}, "values": {"plasma_frequency_eV": 7.59, "rms_fermi_velocity_1e5_m_per_s": 11.3, "resistivity_times_mean_free_path_1e-16_ohm_m2": 10.1, "lowest_plasma_frequency_eV": 6.87, "highest_plasma_frequency_eV": 8.07, "resistivity_times_mean_free_path_along_best_axis_1e-16_ohm_m2": 9.17, "resistivity_times_mean_free_path_along_worst_axis_1e-16_ohm_m2": 11.9}, "ground_state": {"method": "r²SCAN", "program": "dft", "energy_above_hull_meV_per_atom": 12, "magnetic_order": "none"}, "notes_on_the_results": {"notes": ["The plasma frequency is 8.07 eV along a, 7.77 along c and 6.87 along b, with a root mean square of 7.59. On their own k-mesh, these sums have 0.42 states per eV and atom at the Fermi level.", "The resistivity times λ is 9.17 × 10⁻¹⁶ Ω m² along a, 9.53 along c and 11.9 along b, with a harmonic mean of 10.1.", "The remaining notes are on the crystal's structure and ground state.", "The crystal lies 12 meV per atom above another structure of this formula, one from Alexandria in space group P6_3/mmc."]}, "run_times": {"this_property": ["r²SCAN single point with band energies, 4 runs (4 atoms, 480 k-points): from 15 s (bands at 150 k-points) to 18 s (bands at 320 k-points) on 4 vCPUs (AMD EPYC), summing to 67 s.", "r²SCAN single point with band energies (4 atoms, 480 k-points, bands at 864 k-points): 9 s on 16 vCPUs (AMD EPYC).", "BoltzTraP2, band interpolation and Boltzmann transport, 3 runs (4 atoms, 4 bands): from 9 s (864 irreducible k-points) to 10 s (369 irreducible k-points) on 4 vCPUs (AMD EPYC), summing to 29 s.", "Together these used 8.8 vCPU-minutes."]}}